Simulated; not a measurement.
{"material": "Fm-3m TaN(100) on Imm2 Cu₂GeTe₃(010)", "family": "joints between two conductors", "design": {"substrate": "Cu2GeTe3", "film": "TaN Fm-3m", "fit": 1}, "method": "One abrupt interface between two stoichiometric slabs in vacuum, at 0 K, with the film strained to the substrate. Each crystal was relaxed beforehand in r²SCAN+rVV10 in VASP. The learned potential PET-MAD ranked its faces and endings, and with D3 chose the arrangement, and but for a ferromagnet set the film's thinning and inner displacements and each slab's far face, which DFT holds as they are. r²SCAN+rVV10 in our DFT code (PAW, 480 eV, dipole correction) relaxed up to 6 Å on each side of the interface, and the same atoms of each slab alone, for up to three pairs of endings. The values are those of the pair with the highest work of separation less what its two cuts cost in the potential.", "check_against_measurements": {"summary": "The works were compared with published values for 30 pairs. The 6 pairs of solid elements, whose values rest on estimated surface energies, were 0.27 J/m² off (root mean square), but the 24 of a metal on a carbide, nitride or boride, mostly measured as liquid drops and then raised by 28% (the median by which the solid metals' calculated surface energies exceed their liquids' measured surface tensions), were 1.3 J/m² too high on average, and their differences hardly beat predicting none (1.15 against 1.26 J/m²). The work functions of 41 faces, nearly all of elements, were 0.31 eV off, and 0.11 eV too low on average. Works between other compounds, and the distance, are unchecked. About a fifth of the library was added after this comparison: most of its magnets, ordered alloys and semimetals, every crystal of over 24 atoms, and those with Pr, Nd or a noble gas.", "properties": {"work of separation": {"bar": "missed, with an error in a change of 1.18 J/m², against a bar of 0.45 and 1.44 for predicting no change", "least_change_taken_as_resolved": "1.45 J/m²"}, "contact potential": {"bar": "missed, with an error in a change of 0.41 eV, against a bar of 0.30 and 0.82 for predicting no change", "least_change_taken_as_resolved": "0.45 eV"}}}, "warnings": ["Nothing tests whether the two crystals would react, or whether this interface could be grown. Other faces, endings or oxygen contents can give very different values."], "caution": "Some of these results are doubtful; see the notes after them.", "substrate": {"formula": "Cu2GeTe3", "space_group": "Imm2", "lattice_lengths_A": [4.28, 12.592, 5.886], "face": "(010)", "cells_in_the_ending": 1, "outer_planes_before_relaxing": "CuTe, GeTe at 2.2 Å", "bare_work_function_eV": 4.63}, "film": {"formula": "TaN", "space_group": "Fm-3m", "lattice_lengths_A": [4.389, 4.389, 4.389], "face": "(100)", "cells_in_the_ending": 1, "outer_planes_before_relaxing": "TaN, TaN at 2.2 Å", "bare_work_function_eV": 3.07}, "fit": "8 cells of TaN(100) on 3 of Cu₂GeTe₃(010), with [001] along [100], in 75.6 Å² and 132 atoms; the film is strained by +0.6% and −2.5% in the plane and +0.7% along its normal", "values": {"work_of_separation_J_per_m2": 0.88, "shortest_distance_across_A": 2.83, "contact_potential_eV": -1.56}, "standard_errors": {}, "definitions": {"work_of_separation_J_per_m2": "The energy to part the interface into two relaxed slabs, with the film still strained.", "shortest_distance_across_A": "The shortest distance between an atom of the substrate and one of the film.", "contact_potential_eV": "The film's work function less the substrate's, on the bare faces that join."}, "search": ["the learned potential PET-MAD, with D3's dispersion, relaxed 32 placings, and has a work of separation of 0.79 J/m² for this one", "Cu₂GeTe₃ ends, before relaxing and in one cell of its face, in CuTe, GeTe at 2.2 Å", "TaN ends, before relaxing and in one cell of its face, in TaN, TaN at 2.2 Å"], "other_endings": [], "bonding": "shortest distance across 2.83 Å (Ta–Te, the film's atom first); contacts within 1.17 times their covalent radii and 0.7 Å of both atoms' shortest: Ta–Te 5.3 per nm² at 2.83–3.37 Å, Ta–Cu 4.0 per nm² at 2.91–3.03 Å", "structure": {"cell_A": [[4.28, 0.0, 0.0], [0.0, 17.658, 0.0], [0.0, 0.0, 38.4]], "symbols": "Te Cu Ge Te Cu Te Te Cu Ge Te Cu Te Te Cu Ge Te Cu Te Te Cu Ge Te Cu Te Te Cu Ge Te Cu Te Te Cu Ge Te Cu Te Ta N Ta N Ta N Ta N Ta N Ta N Ta N Ta N Ta N Ta N Ta N Ta N Ta N Ta N Ta N Ta N Ta N Ta N Ta N Ta N Ta N Ta N Ta N Ta N Ta N Ta N Ta N Ta N Ta N Ta N Ta N Ta N Ta N Ta N Ta N Ta N Ta N Ta N Ta N Ta N Ta N Ta N Ta N Ta N Ta N Ta N Ta N Ta N", "substrate_atoms": 36, "positions_from_the_learned_potential_A": [[2.13, 4.37, 6.76], [4.27, 17.26, 7.44], [2.14, 3.13, 9.01], [4.28, 1.5, 9.06], [0.0, 0.02, 11.14], [2.14, 4.54, 11.21], [4.17, 1.65, 13.1], [2.03, 2.99, 13.24], [4.02, 0.13, 15.17], [2.11, 4.24, 15.46], [1.75, 2.53, 17.29], [3.91, 1.24, 17.55], [2.13, 10.25, 6.76], [4.27, 5.49, 7.44], [2.14, 9.02, 9.01], [4.28, 7.38, 9.06], [0.0, 5.9, 11.14], [2.14, 10.42, 11.21], [0.13, 7.4, 13.24], [2.28, 8.8, 13.21], [0.07, 5.93, 15.45], [2.44, 10.29, 15.32], [3.04, 8.68, 17.15], [0.87, 7.44, 17.54], [2.13, 16.14, 6.76], [4.27, 11.37, 7.44], [2.14, 14.9, 9.01], [4.28, 13.27, 9.06], [0.0, 11.79, 11.14], [2.14, 16.31, 11.21], [4.26, 13.28, 13.22], [2.11, 14.61, 13.1], [0.2, 12.0, 15.53], [1.86, 16.23, 15.08], [1.46, 15.02, 17.21], [3.61, 13.82, 17.56], [1.38, 8.89, 31.27], [3.52, 8.9, 31.64], [3.52, 8.97, 29.34], [1.38, 8.98, 29.08], [1.38, 8.92, 26.85], [3.52, 8.9, 27.08], [3.51, 8.86, 24.87], [1.37, 9.09, 24.6], [1.36, 9.05, 22.4], [3.5, 8.84, 22.61], [3.48, 9.01, 20.38], [1.34, 8.98, 20.17], [1.38, 13.31, 31.27], [3.52, 13.31, 31.64], [3.52, 13.39, 29.34], [1.38, 13.39, 29.08], [1.38, 13.33, 26.85], [3.52, 13.32, 27.08], [3.53, 13.27, 24.86], [1.39, 13.51, 24.6], [1.39, 13.49, 22.39], [3.52, 13.26, 22.64], [3.56, 13.37, 20.32], [1.43, 13.32, 20.18], [3.52, 11.1, 31.27], [1.38, 11.1, 31.64], [1.38, 11.18, 29.34], [3.52, 11.18, 29.08], [3.52, 11.12, 26.85], [1.38, 11.11, 27.08], [1.37, 11.29, 24.87], [3.51, 11.05, 24.59], [3.52, 11.08, 22.4], [1.38, 11.29, 22.63], [1.38, 11.15, 20.46], [3.53, 11.19, 20.12], [1.38, 0.06, 31.27], [3.52, 0.07, 31.64], [3.52, 0.14, 29.34], [1.38, 0.15, 29.08], [1.38, 0.09, 26.85], [3.52, 0.07, 27.08], [3.53, 0.02, 24.86], [1.39, 0.26, 24.59], [1.4, 0.22, 22.38], [3.53, 17.66, 22.61], [3.6, 0.23, 20.35], [1.47, 0.12, 20.17], [3.52, 15.52, 31.27], [1.38, 15.52, 31.64], [1.38, 15.6, 29.34], [3.52, 15.6, 29.08], [3.52, 15.54, 26.85], [1.38, 15.53, 27.08], [1.39, 15.7, 24.86], [3.53, 15.47, 24.59], [3.54, 15.47, 22.38], [1.39, 15.7, 22.6], [1.44, 15.54, 20.36], [3.59, 15.67, 20.19], [1.38, 4.48, 31.27], [3.52, 4.48, 31.64], [3.52, 4.56, 29.34], [1.38, 4.56, 29.08], [1.38, 4.5, 26.85], [3.52, 4.49, 27.08], [3.51, 4.44, 24.87], [1.37, 4.68, 24.59], [1.37, 4.64, 22.39], [3.51, 4.42, 22.63], [3.47, 4.61, 20.44], [1.33, 4.56, 20.1], [3.52, 2.27, 31.27], [1.38, 2.27, 31.64], [1.38, 2.35, 29.34], [3.52, 2.35, 29.08], [3.52, 2.29, 26.85], [1.38, 2.28, 27.08], [1.38, 2.45, 24.86], [3.52, 2.22, 24.59], [3.52, 2.22, 22.39], [1.37, 2.45, 22.61], [1.37, 2.39, 20.37], [3.5, 2.45, 20.2], [3.52, 6.69, 31.27], [1.38, 6.69, 31.64], [1.38, 6.77, 29.34], [3.52, 6.77, 29.08], [3.52, 6.71, 26.85], [1.38, 6.7, 27.08], [1.36, 6.87, 24.86], [3.5, 6.63, 24.59], [3.5, 6.66, 22.39], [1.36, 6.86, 22.62], [1.26, 6.74, 20.33], [3.38, 6.8, 20.18]], "relaxed_positions_A": [[2.13, 4.37, 6.76], [4.27, 17.26, 7.44], [2.14, 3.13, 9.01], [4.28, 1.5, 9.06], [0.0, 0.02, 11.14], [2.14, 4.54, 11.21], [4.04, 1.64, 13.06], [1.9, 2.95, 13.19], [3.97, 0.12, 15.14], [1.84, 4.23, 15.38], [1.76, 2.59, 17.29], [3.92, 1.31, 17.55], [2.13, 10.25, 6.76], [4.27, 5.49, 7.44], [2.14, 9.02, 9.01], [4.28, 7.38, 9.06], [0.0, 5.9, 11.14], [2.14, 10.42, 11.21], [0.22, 7.34, 13.26], [2.39, 8.74, 13.15], [-0.21, 6.04, 15.59], [2.84, 10.24, 15.23], [3.46, 8.92, 17.32], [1.32, 7.61, 17.51], [2.13, 16.14, 6.76], [4.27, 11.37, 7.44], [2.14, 14.9, 9.01], [4.28, 13.27, 9.06], [0.0, 11.79, 11.14], [2.14, 16.31, 11.21], [4.39, 13.26, 13.23], [2.23, 14.59, 13.08], [0.57, 12.0, 15.58], [1.81, 16.16, 15.07], [1.34, 15.16, 17.35], [3.47, 13.89, 17.5], [1.44, 8.84, 31.15], [3.59, 8.84, 31.52], [3.59, 8.92, 29.22], [1.45, 8.92, 28.96], [1.44, 8.86, 26.73], [3.58, 8.85, 26.96], [3.57, 8.76, 24.73], [1.43, 9.07, 24.56], [1.43, 8.98, 22.37], [3.57, 8.75, 22.48], [3.57, 8.94, 20.26], [1.42, 8.93, 20.19], [1.44, 13.25, 31.15], [3.59, 13.26, 31.52], [3.59, 13.33, 29.22], [1.45, 13.34, 28.96], [1.44, 13.28, 26.73], [3.58, 13.26, 26.96], [3.59, 13.16, 24.73], [1.45, 13.46, 24.52], [1.45, 13.45, 22.3], [3.59, 13.19, 22.51], [3.59, 13.18, 20.24], [1.44, 13.2, 20.06], [3.58, 11.05, 31.15], [1.45, 11.05, 31.52], [1.45, 11.13, 29.22], [3.59, 11.13, 28.96], [3.58, 11.07, 26.73], [1.44, 11.06, 26.96], [1.44, 11.26, 24.74], [3.58, 10.96, 24.51], [3.58, 10.97, 22.29], [1.44, 11.22, 22.49], [1.44, 11.12, 20.38], [3.58, 11.06, 19.95], [1.44, 0.01, 31.15], [3.59, 0.01, 31.52], [3.59, 0.09, 29.22], [1.45, 0.09, 28.96], [1.44, 0.03, 26.73], [3.58, 0.02, 26.96], [3.59, -0.08, 24.72], [1.45, 0.22, 24.53], [1.46, 0.2, 22.3], [3.6, 17.54, 22.49], [3.62, 0.16, 20.25], [1.48, -0.05, 20.13], [3.58, 15.46, 31.15], [1.45, 15.46, 31.52], [1.45, 15.54, 29.22], [3.59, 15.54, 28.96], [3.58, 15.48, 26.73], [1.44, 15.47, 26.96], [1.45, 15.67, 24.72], [3.59, 15.36, 24.55], [3.6, 15.39, 22.33], [1.46, 15.67, 22.48], [1.48, 15.31, 20.25], [3.62, 15.52, 20.2], [1.44, 4.43, 31.15], [3.59, 4.43, 31.52], [3.59, 4.51, 29.22], [1.45, 4.51, 28.96], [1.44, 4.45, 26.73], [3.58, 4.44, 26.96], [3.58, 4.36, 24.73], [1.44, 4.65, 24.52], [1.43, 4.59, 22.31], [3.57, 4.29, 22.48], [3.56, 4.64, 20.35], [1.42, 4.46, 20.08], [3.58, 2.22, 31.15], [1.45, 2.22, 31.52], [1.45, 2.3, 29.22], [3.59, 2.3, 28.96], [3.58, 2.24, 26.73], [1.44, 2.23, 26.96], [1.44, 2.43, 24.71], [3.58, 2.14, 24.53], [3.58, 2.08, 22.32], [1.44, 2.42, 22.47], [1.43, 2.19, 20.27], [3.56, 2.42, 20.2], [3.58, 6.63, 31.15], [1.45, 6.63, 31.52], [1.45, 6.71, 29.22], [3.59, 6.71, 28.96], [3.58, 6.65, 26.73], [1.44, 6.64, 26.96], [1.44, 6.86, 24.72], [3.58, 6.55, 24.53], [3.57, 6.52, 22.31], [1.43, 6.8, 22.5], [1.41, 6.74, 20.26], [3.55, 6.78, 20.11]], "largest_force_eV_per_A": 0.042}, "notes_on_the_results": {"warnings": ["The interface has rearranged, moving an atom of Cu in Cu₂GeTe₃ by 1.3 Å. The work includes that, and another search could end elsewhere."]}, "run_times": ["structure search with the learned potential PET-MAD and D3 (132 atoms): 196 s on 16 vCPUs (AMD EPYC).", "r²SCAN+rVV10 relaxation of a slab in our DFT code, 4 runs (36 to 132 atoms): 57 to 1,133 s each on 16 vCPUs (AMD EPYC, Intel Xeon).", "r²SCAN+rVV10 single point of a slab in our DFT code, 3 runs (36 to 132 atoms): 29 to 212 s each on 16 vCPUs (AMD EPYC)."]}